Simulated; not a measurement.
{"step": "Ti(CH3CH(CH3)O)2* → Ti(CH3CH(CH3)O)* + CH3CH(CH3)O*", "face": "TiN(100)", "about": "Part of a network of reactions for the thermal atomic layer deposition of TiN on itself. The slab was cut from the crystal at rev-vdW-DF2's lattice (a = 4.230 Å), and is 6.4 Å thick, with its lowest 50% of atoms held and N and Ti outermost. In rev-vdW-DF2 it had the lowest surface energy of 6 endings with the film's own formula, of 6 low-index faces that aren't polar, each in its smallest cell. In rev-vdW-DF2's tests of this slab with Cl, CO and an adatom, a finer k-mesh than the energies' moved an energy of adsorption by up to 0.03 eV (1.4%), a wider cell (where the site was the same) by 0.010 eV (0.5%), and more held layers by 0.12 eV (6.2%), where the percentages are of those energies' mean size. Its low work function can bring the program's warning of density in the vacuum, but 7.5 Å more vacuum moved the energies of NH₃, NH₂ and Br by under 0.001 eV (0.1% of their binding). Vibrations are taken on a rigid slab, so by the reduced mass the stretch of a bond to one of its N, other than H's, can be a quarter or more too low.", "method": "Plane-wave PAW DFT in our DFT code. rev-vdW-DF2 made the structures and vibrations, from starts that learned potentials proposed, and r²SCAN+rVV10, optB88-vdW and RPBE are single points on those structures. optB88-vdW is close kin to rev-vdW-DF2, so their agreement shows little, and RPBE has no dispersion, so it binds large fragments too weakly. A star marks what is adsorbed. Each fragment is alone in its cell on a clean face, where a film that grows is crowded and rough. Energies are electronic, with no zero-point energy unless they say so. The slab is Ti48N48, with its lowest 48 atoms held, in a cell of 1.07 nm² by 25 Å, with a dipole correction. Its k-mesh is 2×2 shifted for structures and 3×3 for energies, which are extrapolated from a Gaussian smearing of 0.2 eV. Each energy had a search for lower electronic states. rev-vdW-DF2's also tested for a magnet, and the other methods have spin only where it found one. Wavenumbers are with the slab held still, so by the reduced mass the stretch of a bond to one of its atoms is too low, by up to about half where that atom is much the lighter. Reactants and products are each at their lowest found, and apart, from runs that aren't among those timed here. Atoms count as bonded within 1.22 times the sum of their covalent radii plus 0.1 Å, and hollows of different stacking aren't told apart.", "search": "The learned potential PET-MAD began 18 scans and 40 guesses with the bonds half made, and refined the lowest, which it also tried at 24 other places. Another learned potential climbed from 32 copies of the lowest tops. DFT tried 4 of the lowest paths, and a lower one may exist. Moves between sites and conformers are taken to be faster than the step. One calculator jumped between all these structures, which is the likely cause of any warning on its trajectory's energy.", "known_errors": ["Against 15 barriers of small molecules on Ru, Rh, Ir and NiAl, derived from measurements (three are those of functionals that match molecular beams, one of them RPBE), the mean absolute error was 0.41 eV (46% of the mean size) in rev-vdW-DF2, 0.50 (55%) in r²SCAN+rVV10, 0.35 (39%) in optB88-vdW and 0.16 (18%) in RPBE. On average rev-vdW-DF2 put the 7 from the gas 0.56 eV (77%) too low, the 5 splittings on the surface 0.29 eV (31%) too low and the 3 recombinations 0.28 eV (22%) too high. In rev-vdW-DF2, 29 differences between them of over 0.2 eV (0.87 on average) were 58% off, and 86% had the right sign. So rev-vdW-DF2 missed our pass mark (0.2 eV and 25%, with differences under 50% off and 85% right in sign). RPBE met it. Trends between faces are barely tested. No measured case had a halogen, a precursor or a large ligand, or was on Mo or a silicide.", "In all 26 whole reactions that were checked against tabulated enthalpies (of metal halides, carbonyls and RuO₄), all four methods put the way from the gaseous precursor to the film too far uphill, by a mean 1.6 to 1.9 eV a molecule (47% to 57% of the mean size). Their spread doesn't show this error, and how it's shared among the steps is unknown.", "A random 162 steps were searched again on PET-MAD alone, about three times as hard and from another seed. In rev-vdW-DF2 its top was over 0.1 eV lower (about 14% of a typical barrier) in 24, and that much higher in 11. Only 10 of the lower ones were converged saddles that lead to the products, and those were at most 0.5 eV lower.", "As a test of the program alone, VASP made r²SCAN+rVV10 single points on the same structures for 1099 steps of smaller fragments without spin. Its barriers differed from our DFT code's by a mean 0.004 eV (0.6% of their mean size), and by at most 0.03."], "outcome": "The top is a saddle that was converged on DFT's forces, with a negative curvature along its mode. DFT relaxations from its two sides gave the structures before and after it. Those could stop at 0.05 eV/Å, so either may be a shelf and no true minimum.", "top_above_the_reactants_eV": {"rev-vdW-DF2": 2.13, "r²SCAN+rVV10": 2.17, "optB88-vdW": 2.09, "RPBE": 1.94, "range": "0.23 eV, 11% of their mean size (0.08 eV without RPBE)"}, "reaction_energy_eV": {"rev-vdW-DF2": 1.86, "r²SCAN+rVV10": 1.73, "optB88-vdW": 1.84, "RPBE": 1.57, "range": "0.29 eV, 17% of their mean size (0.13 eV without RPBE)", "signs": "agree"}, "rates": {"about": "By transition-state theory, at kT/h over the highest in free energy of the top and the two sides, with no tunnelling, diffusion or count of equivalent paths. Where two fragments meet, a constant is per site, and is to be multiplied by both coverages. The adsorbate's atoms vibrate harmonically on a rigid slab, with imaginary modes and those under 50 cm⁻¹ raised to that, which understates the entropy of what is loosely bound.", "°C": [200, 300, 400], "forward": {"rev-vdW-DF2_zero_point_change_to_the_top_eV": -0.02, "rev-vdW-DF2_prefactor_over_the_top_at_300_°C_per_s": "4.2e+12", "log10_rate_constant_per_s": {"rev-vdW-DF2": [-9.9, -6.0, -3.2], "r²SCAN+rVV10": [-10.4, -6.3, -3.5], "optB88-vdW": [-9.5, -5.6, -2.9], "RPBE": [-7.9, -4.3, -1.8], "range": [2.5, 2.0, 1.7], "range_without_RPBE": [0.9, 0.7, 0.6]}}, "backward": {"rev-vdW-DF2_zero_point_change_to_the_top_eV": 0.01, "rev-vdW-DF2_prefactor_over_the_top_at_300_°C_per_s": "1.7e+12", "log10_rate_constant_per_s": {"rev-vdW-DF2": [9.2, 9.7, 10.1], "r²SCAN+rVV10": [7.4, 8.3, 8.9], "optB88-vdW": [9.5, 10.0, 10.3], "RPBE": [8.1, 8.8, 9.3], "range": [2.1, 1.7, 1.4], "range_without_RPBE": [2.1, 1.7, 1.4]}}}, "in_rev-vdW-DF2": {"apart": {"Ti(CH3CH(CH3)O)2*": "Ti to 1 N and 4 Ti; O to 1 Ti (×2)", "Ti(CH3CH(CH3)O)*": "Ti to 1 N and 4 Ti; O to 1 Ti", "CH3CH(CH3)O*": "O to 1 Ti"}, "along_the_path": {"before": {"eV_against_the_top_on_the_structures_mesh": -2.12, "parting_Ti1–O23_Å": 1.91, "bonded": "Ti to 1 N and 4 Ti; O to 1 Ti (×2)"}, "top": {"eV_against_the_top_on_the_structures_mesh": 0.0, "parting_Ti1–O23_Å": 3.95, "bonded": "Ti to 2 N and 2 Ti; O to 1 Ti"}, "after": {"eV_against_the_top_on_the_structures_mesh": -0.25, "parting_Ti1–O23_Å": 4.71, "bonded": "Ti to 1 N and 4 Ti; O to 1 Ti"}}, "at_the_top": {"bonds_to_the_slab_Å": {"Ti1–N(s)": [2.02, 2.62], "Ti1–Ti(s)": [2.58, 2.66], "O23–Ti(s)": [1.83]}, "own_bonds_Å": {"C2–C6": 1.53, "C6–C8": 1.53, "Ti1–O12": 1.82, "C6–O12": 1.41, "C13–C17": 1.53, "C17–C19": 1.53, "C17–O23": 1.41}, "bader_charge_e": -0.1, "bader_charges_e": {"Ti1": 1.1, "C2": -0.01, "C6": 0.56, "C8": 0.02, "O12": -1.16, "C13": 0.01, "C17": 0.57, "C19": 0.02, "O23": -1.1}, "work_function_eV": {"clean": 3.17, "with_it": 3.26}, "d_band_centre_of_the_bonded_atoms_when_clean_eV": 0.79, "moment_of_the_cell_μB": 0.59, "largest_move_of_a_slab_atom_Å": 0.36, "wavenumbers_cm-1": "44i 43 50 56 62 75 90 101 143 150 157 200 223 238 243 279 284 336 351 406 433 443 469 488 550 820 833 888 896 903 912 972 996 1097 1105 1118 1130 1140 1154 1303 1306 1309 1315 1319 1320 1341 1346 1419 1421 1431 1433 1437 1439 1454 1474 2850 2863 2885 2894 2920 2931 2972 2975 2987 2998 3003 3010 3013 3016", "structure_Å": "Ti1 0.00 0.00 1.83; C2 3.06 1.86 3.13; H3 3.51 1.26 2.32; H4 3.89 2.26 3.74; H5 2.48 2.69 2.72; C6 2.15 0.95 3.97; H7 1.80 1.52 4.85; C8 2.88 -0.30 4.45; H9 3.22 -0.89 3.58; H10 2.21 -0.93 5.05; H11 3.76 -0.04 5.06; O12 1.01 0.58 3.22; C13 -1.26 5.09 3.07; H14 -1.92 4.26 2.80; H15 -1.34 5.89 2.31; H16 -1.61 5.53 4.02; C17 0.19 4.61 3.19; H18 0.25 3.90 4.04; C19 1.16 5.76 3.45; H20 0.92 6.28 4.39; H21 1.10 6.50 2.63; H22 2.19 5.39 3.51; O23 0.58 3.90 2.04; Ti(s) 1.61 -0.44 -0.14; Ti(s) -1.12 1.40 -0.14; N(s) 1.02 1.65 0.06; N(s) -0.59 -0.76 0.05; Ti(s) 0.64 3.80 0.21"}}, "run_times": ["a search for a fragment's poses with the learned potential PET-MAD (119 atoms): 966 s on 16 vCPUs (Intel Xeon).", "a search for a step's saddles with the learned potential PET-MAD (119 atoms): 2,763 s on 16 vCPUs (Intel Xeon).", "rev-vdW-DF2 search for a saddle and its ends in our DFT code, with the learned potential PET-MAD choosing the steps, 2 runs (119 atoms): 2,632 to 2,654 s each on 16 vCPUs (Intel Xeon).", "rev-vdW-DF2 relaxation of a slab in our DFT code (96 atoms): 72 s on 16 vCPUs (Intel Xeon).", "rev-vdW-DF2 single point on a slab in our DFT code, with a search for lower electronic states, 2 runs (96 atoms): 53 to 339 s each on 16 vCPUs (AMD EPYC, Intel Xeon).", "r²SCAN+rVV10 single point on a slab in our DFT code, with a search for lower electronic states (96 atoms): 141 s on 16 vCPUs (AMD EPYC).", "optB88-vdW single point on a slab in our DFT code, with a search for lower electronic states (96 atoms): 53 s on 16 vCPUs (AMD EPYC).", "RPBE single point on a slab in our DFT code, with a search for lower electronic states (96 atoms): 125 s on 16 vCPUs (Intel Xeon).", "searches for saddles and their ends with a learned potential, and not DFT (119 atoms): 38 s on one shared H100.", "rev-vdW-DF2 single point on a slab in our DFT code, with a search for lower electronic states (119 atoms): 305 s on 32 vCPUs (AMD EPYC).", "r²SCAN+rVV10 single point on a slab in our DFT code, with a search for lower electronic states (119 atoms): 470 s on 32 vCPUs (AMD EPYC).", "optB88-vdW single point on a slab in our DFT code, with a search for lower electronic states (119 atoms): 262 s on 32 vCPUs (AMD EPYC).", "RPBE single point on a slab in our DFT code, with a search for lower electronic states (119 atoms): 1,101 s on 32 vCPUs (Intel Xeon).", "rev-vdW-DF2 force constants of an adsorbate by finite differences in our DFT code, 4 runs (119 atoms): 949 to 1,996 s each on 16 vCPUs (AMD EPYC, Intel Xeon)."]}